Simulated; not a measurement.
{"formula": "GdPd3As2", "space_group": "C2/m", "property": "Mössbauer parameters", "of": {"nucleus": "155Gd"}, "method": {"name": "r²SCAN", "program": "dft", "known_error": "In our tests its isomer shifts missed 17 measured ones by 0.02 mm/s on average, of a range of 0.7."}, "notes": ["The parameters are for atoms at rest. Velocities are for the γ ray of 86.5 keV. The coupling is eQVzz, for the ground level's tabulated quadrupole moment Q of +1270 mb (Stone, IAEA, INDC(NDS)-0833, 2021). A site's number counts its element's sites in the structure's order.", "The isomer shift is against a source in SmPd₃, from the density at the nucleus by a straight line that is fitted to the measured shifts of 17 sites. Thirteen of those sites are in closely related silicides, and none is in an oxide. In our tests on three metals, Vzz was 0.4 to 1.6 times the measured one.", "Spin–orbit coupling is left out, which can move the gradients at and beside Gd. In our tests it moved some heavy elements' by next to nothing, and Bi's in Bi₂Se₃ by over half.", "The gradients are those of the magnetic state, whose order, uneven filling of the orbitals or slight distortion can give a site a gradient or an asymmetry that the structure's symmetry forbids.", "The remaining notes are on the crystal's structure and ground state.", "r²SCAN can choose the wrong magnetic order in a metal."], "caution": "The crystal's structure or ground state is in some doubt; see the notes after the results.", "values": {"sites": {"Gd1": {"isomer_shift_mm_per_s": 0.6, "quadrupole_coupling_mm_per_s": 4.77, "Vzz_1e21_V_per_m2": 10.8, "asymmetry": 0.66, "Vzz_axis": "at 75° to its shortest bond (to Pd)"}, "Gd2": {"isomer_shift_mm_per_s": 0.66, "quadrupole_coupling_mm_per_s": 2.15, "Vzz_1e21_V_per_m2": 4.88, "asymmetry": 0.45, "Vzz_axis": "at 80° to its shortest bond (to As)"}}, "mean_isomer_shift_mm_per_s": 0.64}, "structure": {"cell": {"a": 16.642, "b": 4.057, "c": 10.012, "beta": 107.69}, "sites": [["Gd", "2a", 0, 0, 0], ["Gd", "4i", 0.1531, 0, 0.7002], ["Pd", "2d", 0, 0.5, 0.5], ["Pd", "4i", 0.0428, 0, 0.3309], ["Pd", "4i", 0.2225, 0, 0.3895], ["Pd", "4i", 0.3198, 0, 0.0337], ["Pd", "4i", 0.3778, 0, 0.8013], ["As", "4i", 0.1995, 0, 0.132], ["As", "4i", 0.364, 0, 0.5453], ["As", "4i", 0.4601, 0, 0.2116]], "relaxed_in": "r²SCAN", "starting_structure": "a calculated one from the Materials Project"}, "ground_state": {"method": "r²SCAN", "program": "dft", "energy_above_hull_meV_per_atom": 0, "magnetic_order": "antiferromagnetic", "kind_of_order_is_decided_in_this_method": false}, "notes_on_the_results": {"notes": ["No hyperfine field is given, since in our tests at Eu and Gd its contact part was 3 to 8 times the whole measured field.", "The remaining notes are on the crystal's structure and ground state.", "The magnetic order is undecided, since the lowest states are too close to rank with confidence."]}, "run_times": {"this_property": ["r²SCAN single point with electric field gradients, 2 runs (36 atoms, spin-polarised): 5.1 min (84 k-points) and 21 min (180 k-points) on 16 vCPUs (AMD EPYC)."]}}